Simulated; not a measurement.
{"formula": "MnSbF4", "space_group": "I4_1/amd", "property": "band gap", "method": {"name": "HSE06, without phonons or spin–orbit coupling, but for the values that name the coupling", "program": "dft", "known_error": "We have no test on such magnets, and in our tests on 44 magnetic insulators of 3d metals HSE06 missed the measured gap by 0.7 eV on average."}, "notes": ["That is with the moments along c, and is only an estimate, since a magnet's band edges may be other states in the two methods.", "Coordinates of k are in the reciprocal axes of the conventional cell.", "The remaining notes are on the crystal's structure and ground state.", "r²SCAN+U can choose the wrong magnetic order, or give one to a crystal that really has none."], "values": {"band_gap_eV": 1.5, "gap_type": "direct", "valence_top_at": "zone-boundary point k = (0.5, 0.5, 0)", "conduction_bottom_at": "zone-boundary point k = (0.5, 0.5, 0)", "least_direct_gap_eV": 1.5, "band_gap_with_spin_orbit_eV": 1.46, "sizes_of_the_largest_moments_within_atomic_spheres_μB": {"Mn": 4.09, "Sb": 0.12}}, "structure": {"origin_choice": 2, "cell": {"a": 8.003, "c": 5.961}, "sites": [["Mn", "4a", 0, 0.75, 0.125], ["Sb", "4b", 0, 0.25, 0.375], ["F", "16h", 0, 0.0136, 0.7375]], "relaxed_in": "r²SCAN+U (U = 1.7 eV on Mn)", "starting_structure": "a calculated one from the Alexandria database"}, "ground_state": {"method": "r²SCAN+U", "program": "dft", "energy_above_hull_meV_per_atom": 373, "band_gap_eV": 0.93, "band_gap_with_spin_orbit_eV": 0.89, "magnetic_order": "antiferromagnetic"}, "notes_on_the_results": {"notes": ["The gap with spin–orbit coupling is HSE06's, less the 0.04 eV that the coupling takes from the gap in r²SCAN+U on this structure."]}, "run_times": {"this_property": ["HSE06 single point with band energies (12 atoms, 45 k-points, bands at 6 k-points, spin-polarised): 52 s on 16 vCPUs (AMD EPYC)."]}}